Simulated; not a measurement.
{"formula": "Y5Pb3", "space_group": "P6_3/mcm", "property": "a calculation that gave no result", "of": {"calculation": "magnetocrystalline anisotropy", "settings": {"functional": "r2SCAN", "self-consistent": false}}, "method": {"name": "magnetocrystalline anisotropy, for the crystal as relaxed in r²SCAN", "program": "dft"}, "caution": "The crystal's structure or ground state is in some doubt; see the notes after the results.", "structure": {"cell": {"a": 9.032, "c": 6.662}, "sites": [["Y", "4d", "1/3", "2/3", 0], ["Y", "6g", 0.239, 0, 0.25], ["Pb", "6g", 0.6066, 0, 0.25]], "relaxed_in": "r²SCAN", "starting_structure": "a calculated one from the Materials Project"}, "ground_state": {"method": "r²SCAN", "program": "dft", "energy_above_hull_meV_per_atom": 0, "magnetic_order": "ferromagnetic", "kind_of_order_is_decided_in_this_method": false}, "notes_on_the_results": {"notes": ["The anisotropy is not settled, since the spins' response to spin–orbit coupling could not be solved.", "The remaining notes are on the crystal's structure and ground state.", "The magnetic order is undecided, since the lowest states are too close to rank with confidence. DFT often gives a metal weak moments that the real one lacks, so this one's may not be real."]}, "run_times": {"this_calculation": ["r²SCAN single point with force-theorem magnetic anisotropy, stopped by an error (16 atoms, 96 k-points, spin-polarised): 72 s on 16 vCPUs (AMD EPYC)."]}}